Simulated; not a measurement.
{"formula": "BaRhPd2Ga4", "space_group": "R-3m", "property": "Bader charges", "method": {"name": "r²SCAN, with Bader's analysis of the density", "program": "our DFT code", "known_error": "In our tests on over 100 crystals, our DFT code's and VASP's mean charges of an element differed by 0.01 e in the median, and by about 0.3 e at most, in perchlorates, where our DFT code's match a calculation with all the electrons."}, "notes": ["Sites are numbered by element in the order of the structure's list, and are given only where an element's atoms differ by 0.05 e or more.", "A Bader charge is not an oxidation state: in a salt it's usually smaller, and in an alloy it also counts how the atoms share the space.", "Our own script averages the atoms' charges, and gives any maximum of the density on a bond between two like atoms of a non-metal or metalloid to those atoms.", "Electrons between the atoms, as in an electride, count as an atom's unless the density has a maximum there."], "values": {"mean_charges_e": {"Ba": 1.2, "Rh": -0.66, "Pd": -0.77, "Ga": 0.25}, "charges_of_unlike_sites_e": {"Ga1": 0.56, "Ga2": -0.06}, "mean_basin_volumes_Å3": {"Ba": 29.2, "Rh": 16.7, "Pd": 20.8, "Ga": 16.8}}, "structure": {"cell": {"a": 4.264, "c": 29.45}, "sites": [["Ba", "3a", 0, 0, 0], ["Rh", "3b", 0, 0, 0.5], ["Pd", "6c", 0, 0, 0.2258], ["Ga", "6c", 0, 0, 0.1357], ["Ga", "6c", 0, 0, 0.4114]], "relaxed_in": "r²SCAN", "starting_structure": "a calculated one from the Alexandria database"}, "ground_state": {"method": "r²SCAN", "program": "our DFT code", "energy_above_hull_meV_per_atom": 53, "magnetic_order": "none"}, "run_times": {"this_property": ["Our DFT code, r²SCAN single point with Bader charges (8 atoms, 722 k-points): 21 s on 4 vCPUs (AMD EPYC)."]}}